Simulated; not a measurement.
{"material": "amorphous B₃₈N₃₈H₂₄ at 3.210 g/cm³", "nominal_atomic_percent": {"B": 38.0, "H": 24.0, "N": 38.0}, "how_its_cells_were_made": "Learned potentials (NEPs) cooled 6 melts of about 120 atoms (starting temperature 4000 K) at 140 to 560 K/ps, at the stated density. Of several coolings of each, the amorphous one of lowest energy was annealed by the learned potential PET-MAD. The amorphous ones were 5 from NEP89. VASP, in r²SCAN+rVV10 without spin, then relaxed each glass's atoms at 0 K. Springs hindered gas molecules from forming while it was hot. The density is an input. So fast a quench leaves far more dangling bonds than a real film has, and the composition may really crystallise or unmix.", "remarks": ["Some of these results are doubtful; see the notes after them."], "cell": "Number 2 of 5. One cell's values scatter about the glass's.", "atoms_in_the_cell": {"B": 45, "H": 28, "N": 45}, "structure": {"method": "A learned potential's quench, last relaxed in r²SCAN+rVV10 by our DFT code.", "cubic_cell_side_angstrom": 8.398, "positions_angstrom": {"B": [[6.89, 3.12, 3.73], [1.61, 7.9, 2.92], [8.35, 1.26, 2.43], [1.38, 1.31, 4.49], [3.68, 1.91, 0.18], [4.9, 5.21, 6.29], [7.05, 4.37, 5.3], [4.93, 2.51, 2.0], [2.81, 8.28, 0.79], [5.03, 2.36, 5.22], [5.78, 6.46, 8.21], [3.32, 7.37, 4.95], [4.87, 4.63, 3.28], [0.75, 0.47, 6.78], [4.14, 4.51, 0.13], [7.56, 0.86, 4.99], [2.34, 5.25, 5.56], [1.88, 2.09, 8.07], [1.67, 4.98, 7.81], [6.79, 6.82, 5.35], [6.67, 0.3, 7.34], [0.27, 5.0, 1.5], [3.36, 3.29, 6.53], [5.2, 0.46, 5.01], [0.63, 3.3, 1.32], [1.13, 3.76, 3.88], [5.51, 3.12, 7.99], [0.9, 3.09, 6.21], [2.31, 1.83, 2.25], [6.43, 0.75, 2.69], [5.66, 7.02, 3.46], [6.99, 2.22, 0.6], [5.15, 0.31, 0.8], [7.07, 2.58, 6.33], [3.49, 4.14, 4.16], [8.12, 6.82, 7.29], [4.0, 0.17, 2.85], [1.82, 7.51, 7.0], [3.37, 0.56, 6.78], [0.81, 7.23, 5.02], [7.86, 5.82, 3.33], [6.25, 4.63, 1.48], [7.66, 4.4, 7.9], [3.5, 6.52, 7.76], [4.24, 6.34, 1.76]], "H": [[4.14, 6.56, 4.84], [7.15, 6.5, 1.42], [1.24, 5.41, 2.0], [3.15, 5.88, 1.93], [1.85, 6.58, 1.4], [3.76, 4.11, 2.86], [4.67, 4.64, 4.48], [8.31, 4.02, 2.14], [2.48, 1.05, 4.79], [7.46, 7.71, 3.81], [7.57, 8.33, 0.95], [5.04, 1.79, 6.22], [4.54, 1.05, 8.4], [2.09, 3.15, 0.1], [0.98, 6.54, 0.26], [3.7, 5.23, 5.69], [2.39, 3.95, 2.07], [8.05, 7.58, 2.36], [5.23, 1.62, 4.31], [8.39, 5.57, 5.75], [7.8, 1.76, 5.79], [3.73, 1.95, 3.73], [3.17, 6.79, 3.15], [4.83, 7.25, 6.51], [1.54, 5.98, 3.59], [0.86, 7.92, 0.93], [2.9, 2.28, 4.94], [6.68, 5.6, 6.85]], "N": [[7.88, 3.83, 6.5], [1.29, 0.97, 3.01], [2.49, 1.32, 0.85], [1.74, 3.23, 2.36], [4.74, 6.41, 7.07], [2.14, 6.78, 5.68], [1.06, 6.4, 7.69], [4.36, 3.07, 0.72], [4.93, 6.02, 3.0], [3.67, 2.98, 5.06], [7.09, 5.85, 7.77], [6.08, 5.47, 5.51], [5.13, 5.47, 0.83], [0.5, 0.3, 5.19], [3.74, 1.7, 2.77], [2.96, 5.37, 8.37], [0.86, 1.92, 7.13], [5.8, 3.64, 2.7], [6.27, 3.12, 5.12], [6.64, 3.7, 0.36], [0.79, 6.74, 3.57], [2.22, 4.8, 4.17], [3.04, 7.88, 7.78], [5.32, 0.0, 3.48], [5.88, 1.47, 1.53], [3.96, 0.11, 5.62], [1.02, 2.69, 4.8], [4.1, 7.92, 1.51], [0.56, 4.36, 0.23], [3.23, 1.94, 7.18], [2.96, 7.71, 3.53], [6.46, 1.89, 7.53], [7.31, 1.62, 3.6], [7.38, 5.63, 1.88], [6.96, 6.85, 3.9], [5.89, 7.92, 8.33], [8.27, 2.11, 1.27], [7.96, 4.42, 3.97], [4.63, 4.0, 7.12], [8.04, 8.26, 7.59], [6.45, 8.38, 5.7], [2.01, 4.17, 6.56], [8.17, 6.55, 5.81], [1.68, 7.59, 1.45], [7.58, 8.38, 1.99]]}}, "density": {"method": "It's an input.", "g_per_cm3": 3.21}, "pressure": {"method": "The static pressure at that density, in r²SCAN+rVV10 by our DFT code.", "known_error": "It was within 1.5 GPa of VASP's in 19 films. It depends on the quench, and isn't a prediction of a deposited film's stress.", "caution": "Some of these results are doubtful; see the notes after them.", "gpa": 45.0, "notes_on_the_results": {"caution": ["At this density the quenched network is strongly compressed, so the values below aren't those of a film that is free of stress."]}}, "thermal_conductivity": {"method": "Calculated by the harmonic theory of Allen and Feldman, in r²SCAN+rVV10 without spin, by our plane-wave PAW DFT code. That relaxed the cell's atoms again at its volume, to 0.003 eV/Å, and found its force constants by perturbation theory, at 500 eV and the k-point (¼, ¼, ¼). They were interpolated to 4×4×4 wavevectors, with the long-ranged forces of the Born charges. A mode's diffusivity sums its couplings to the others by the heat flux, and we gave that sum's delta function a Gaussian's standard deviation of 2.8 meV, which is four spacings of the lower half of the modes. The modes have Bose–Einstein statistics, and the structure is frozen at every temperature. Anharmonicity, the long free paths of sound waves, any electrons' heat and a film's interfaces are left out.", "known_error": "It failed its check, and can read far too low. For 17 films of silicon nitride, silicon and carbon at room temperature, it gave a median 0.7 of the measured value, and 0.4 to 1.0 for eight in ten. It told them apart no better than one constant does. Hydrogenated silicon came out at a third of the measured value, and a bulk diamond-like carbon at under a tenth. Three carbon films read 0.8 to 1.5 at room temperature, and 0.4 to 0.9 at 100 K.", "cautions": ["Some of these results are doubtful; see the notes after them."], "at_300_k_w_per_m_k": 2.26, "along_x_y_and_z_at_300_k_w_per_m_k": [2.18, 2.4, 2.2], "by_temperature_w_per_m_k": {"100 K": 0.523, "150 K": 1.0, "200 K": 1.47, "250 K": 1.9, "300 K": 2.26, "400 K": 2.82, "500 K": 3.2, "600 K": 3.47}, "notes_on_the_results": {"cautions": ["In this cell, halving or doubling the Gaussian changes the value at 300 K by 21%.", "In this cell, halving or doubling the Gaussian changes the value at 100 K by 57%."]}}, "dielectric_response": {"method": "Perturbation theory in r²SCAN+rVV10 by our DFT code, on a shifted 2×2×2 mesh, with the ions' part from the harmonic modes at Γ. One soft mode can dominate that part in a cell.", "known_error": "These weren't checked against measurements, and defect levels in a quenched cell's gap can inflate them. In 16 cells the electronic constant was a median 7% above that of a method in VASP, and the static one 11%.", "electronic_dielectric_constant": 4.87, "static_dielectric_constant": 8.08, "mean_born_charges_e": {"B": 1.95, "H": 0.14, "N": -2.04}}, "notes_on_the_results": {"remarks": ["1 of the 6 melts ended with crystallites or stacked layers, and is left out."]}, "run_times": ["r²SCAN+rVV10 relaxation, perturbation theory with a field and Allen–Feldman sums in our DFT code (118 atoms): 333 s on 16 vCPUs (AMD EPYC)."]}